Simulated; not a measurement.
{"formula": "Y5Ga3", "space_group": "C2/m", "property": "pair of antisites", "of": {"defect": "Ga and Y on each other's sites", "charge": 0}, "method": {"name": "r²SCAN supercell, relaxed in a fixed cell", "program": "dft", "known_error": "It wasn't checked against measurement; in our tests larger cells changed it by up to 0.52 eV, and may change it by more where the two atoms aren't neighbours or leave their sites."}, "notes": ["An element's sites are numbered in the order in which the structure lists them."], "caution": "The crystal's structure or ground state is in some doubt; see the notes after the results.", "values": {"energy_to_exchange_two_nearby_atoms_eV": null}, "structure": {"cell": {"a": 8.623, "b": 14.749, "c": 6.603, "beta": 91.55}, "sites": [["Y", "4g", 0, 0.1445, 0], ["Y", "4h", 0, 0.1866, 0.5], ["Y", "4i", 0.2691, 0, 0.2824], ["Y", "8j", 0.1288, 0.3787, 0.228], ["Ga", "4i", 0.0886, 0, 0.6834], ["Ga", "8j", 0.1991, 0.2981, 0.7918]], "relaxed_in": "r²SCAN", "starting_structure": "a calculated one from the Materials Cloud three-dimensional crystals database, as copied in the data set Massive Atomic Diversity"}, "ground_state": {"method": "r²SCAN", "program": "dft", "energy_above_hull_meV_per_atom": 16, "magnetic_order": "ferromagnetic", "kind_of_order_is_decided_in_this_method": false}, "notes_on_the_results": {"notes": ["Its energy isn't settled. Of the 23 atoms over 5.1 Å away, it moves 6 by more than the 0.5 Å that is allowed. The largest such move is Ga's 0.71 Å, so the supercell may be too small for it, or the crystal unstable. In a supercell of 48 atoms that repeats every 10.7 Å, the calculation gave 2.66 eV for the exchange of Ga2–Y1 (3.02 Å). The cell's net moment changed by −3.89 μB. A lone swap's energy in this crystal may be very different, so nothing here counts as a value. Ga2–Y4 (3.19 Å), Ga1–Y4 (3.07 Å), Ga2–Y4 (3.01 Å), Ga1–Y3 (3.10 Å), Ga2–Y2 (3.28 Å), Ga2–Y2 (3.03 Å), Ga1–Y2 (3.09 Å), Ga2–Y1 (3.18 Å), Ga2–Y4 (3.07 Å), Ga2–Y3 (5.81 Å), Ga1–Y4 (5.93 Å), Ga2–Y4 (3.94 Å) and Ga1–Y1 (5.03 Å) don't count, since on relaxing one of the two atoms goes back to its own site, or to another site of its element, or a like atom takes the site that it left. But the exchange of Ga2–Y3 (5.81 Å) then leaves another defect, with an atom of Ga 3.3 Å from the nearest Ga site. That takes only about 1.2 eV, on the relaxation's k-points and with no further check, so the crystal may disorder more easily than its swap suggests.", "The remaining notes are on the crystal's structure and ground state.", "Another structure of this formula, a measured one (COD 1528255) in space group P4/ncc, lies 6 meV per atom below the crystal.", "The magnetic order is undecided, since a rougher run with opposed spins, which are slight within the atomic spheres, ended near or below parallel spins and wasn't followed up. DFT often gives a metal weak moments that the real one lacks, so this one's may not be real."]}, "run_times": {"this_property": ["The learned potential PET-OMat, relaxations of a supercell with an antisite pair, 2 runs (48 atoms): 48 s (12 defect positions) and 2.2 min (19 defect positions) on 16 vCPUs (AMD EPYC).", "r²SCAN relaxation in a fixed cell, 29 runs (48 atoms, 18 k-points, spin-polarised): from 4.2 min (6 steps) to 96 min (35 steps) on 16 vCPUs, summing to 15 h.", "r²SCAN single point, 2 runs (16 atoms, spin-polarised): 81 s (54 k-points) and 7.2 min (441 k-points) on 16 vCPUs (Intel Xeon).", "r²SCAN single point, 5 runs (48 atoms, 147 k-points, spin-polarised): 17 to 47 min each on 32 vCPUs (Intel Xeon), summing to 2.2 h.", "Together these used 318 vCPU-hours.", "Its runs, timed or not, include those on the perfect crystal."]}}